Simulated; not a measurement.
{"material": "amorphous Si₆₂P₂₀Zn₁₈ oxide", "nominal_atomic_percent": {"O": 65.75, "P": 6.85, "Si": 21.23, "Zn": 6.16}, "how_its_cells_were_made": "The learned potential PET-MAD-S 1.6 cooled 6 melts of about 99 atoms (starting temperature 3900 to 4400 K) at 87 to 96 K/ps, with its pressure corrected to DFT's, to 45% of their starting temperature, and then to 300 K in a few ps. VASP, in r²SCAN+rVV10 without spin, then relaxed each glass's atoms and volume at 0 K. Springs kept the hot anions from pairing. So fast a quench leaves more disorder than a real glass has, and the composition may really crystallise or unmix.", "cell": "Number 4 of 6. One cell's values scatter about the glass's.", "atoms_in_the_cell": {"O": 68, "P": 8, "Si": 21, "Zn": 6}, "structure": {"method": "A learned potential's quench, last relaxed in r²SCAN+rVV10 by our DFT code.", "cubic_cell_side_angstrom": 11.362, "positions_angstrom": {"O": [[6.4, 6.12, 3.92], [11.08, 5.86, 0.51], [8.73, 7.53, 4.1], [6.88, 9.68, 9.65], [10.83, 7.74, 2.3], [2.44, 1.72, 7.48], [4.41, 10.65, 4.26], [1.16, 0.5, 1.0], [8.86, 9.52, 0.48], [3.22, 6.97, 0.07], [6.81, 9.07, 4.12], [0.21, 6.8, 9.44], [2.37, 6.03, 5.01], [7.4, 7.05, 6.2], [0.7, 7.95, 4.55], [6.87, 10.46, 1.78], [0.17, 1.75, 6.18], [1.92, 3.88, 3.83], [4.98, 0.67, 10.2], [7.48, 2.48, 1.2], [2.07, 7.51, 2.34], [7.64, 3.91, 8.68], [2.82, 6.62, 8.87], [3.94, 1.69, 5.33], [6.98, 7.48, 10.92], [2.9, 3.92, 6.17], [1.62, 8.92, 8.72], [8.58, 5.07, 4.89], [4.95, 5.47, 9.94], [8.98, 9.74, 2.98], [8.67, 6.53, 1.37], [10.21, 3.11, 4.56], [10.92, 10.07, 10.01], [2.53, 0.7, 3.21], [0.59, 11.13, 7.81], [0.96, 9.89, 2.77], [3.05, 1.9, 11.15], [5.79, 4.2, 2.21], [4.27, 4.66, 4.22], [6.97, 10.9, 6.28], [7.16, 4.85, 0.06], [7.47, 1.47, 8.0], [5.27, 2.93, 11.28], [9.08, 2.99, 6.81], [9.63, 2.26, 9.01], [4.86, 2.87, 7.65], [2.09, 11.27, 5.63], [0.63, 1.92, 10.18], [11.17, 5.5, 5.33], [2.02, 11.09, 10.0], [6.86, 7.47, 8.46], [5.43, 5.82, 7.13], [4.75, 0.94, 1.37], [9.02, 0.4, 1.66], [4.85, 8.14, 9.78], [9.03, 10.53, 7.78], [5.26, 8.33, 6.68], [9.16, 0.66, 5.67], [10.98, 4.29, 9.83], [1.02, 7.05, 7.01], [9.87, 2.51, 0.22], [11.32, 0.93, 3.31], [8.14, 0.67, 10.63], [10.33, 5.15, 2.89], [4.09, 9.05, 1.53], [9.12, 6.16, 10.17], [8.96, 9.59, 5.45], [4.43, 6.49, 2.29]], "P": [[4.55, 1.52, 0.01], [8.29, 9.03, 4.16], [8.34, 10.35, 1.6], [6.37, 8.28, 9.73], [8.46, 10.82, 6.44], [6.1, 7.15, 7.08], [2.85, 4.58, 4.79], [8.35, 2.68, 8.18]], "Si": [[7.97, 6.23, 11.29], [6.43, 3.64, 0.84], [1.71, 0.98, 10.94], [0.83, 8.31, 2.96], [1.11, 0.11, 2.56], [0.93, 6.67, 5.49], [8.6, 1.53, 0.54], [10.23, 6.35, 1.78], [10.7, 5.8, 10.3], [0.87, 10.27, 9.18], [10.64, 2.76, 10.18], [3.66, 2.51, 6.74], [1.33, 0.74, 6.81], [3.49, 7.61, 1.54], [9.99, 2.05, 5.83], [5.21, 5.4, 3.1], [7.71, 6.4, 4.76], [3.29, 0.38, 4.62], [1.43, 7.35, 8.54], [3.96, 6.68, 10.02], [10.08, 4.75, 4.42]], "Zn": [[0.74, 2.48, 3.79], [5.61, 4.36, 8.55], [6.64, 0.42, 9.38], [5.58, 9.81, 5.48], [4.97, 10.53, 2.22], [9.09, 10.35, 9.97]]}}, "density": {"method": "The volume that VASP's r²SCAN+rVV10 gave after the learned potential's quench.", "known_error": "It was 4% from the measured density (root mean square) in 45 oxide glasses and dense films.", "g_per_cm3": 2.62}, "thermal_conductivity": {"method": "Calculated by the harmonic theory of Allen and Feldman, in r²SCAN+rVV10 without spin, by our plane-wave PAW DFT code. That relaxed the cell's atoms again at its volume, to 0.003 eV/Å, and found its force constants by perturbation theory, at 500 eV and Γ. They were interpolated to 4×4×4 wavevectors, with the long-ranged forces of the Born charges. A mode's diffusivity sums its couplings to the others by the heat flux, and we gave that sum's delta function a Gaussian's standard deviation of 1.4 meV, which is four spacings of the lower half of the modes. The modes have Bose–Einstein statistics, and the structure is frozen at every temperature. Anharmonicity, the long free paths of sound waves, any electrons' heat and a film's interfaces are left out.", "known_error": "It usually reads low, and it failed its check on films. For about 55 bulk oxide glasses at room temperature, it gave a median 0.8 of the measured value, and 0.65 to 1.1 for eight in ten. About a quarter of those were measured as diffusivities, which we multiplied by our own heat capacities. For 19 oxide and nitride films the median was 0.8 too, but that range was 0.5 to 1.6, and it predicted the changes between one laboratory's films no better than assuming none. In–Zn and In–Ga–Zn oxides read 0.45 to 0.75, and no oxide of Hf or Zr could be checked. Other temperatures are nearly unchecked, and the cold values can be much lower still, as Si₃N₄'s was at 100 K.", "at_300_k_w_per_m_k": 0.855, "along_x_y_and_z_at_300_k_w_per_m_k": [0.809, 0.852, 0.903], "by_temperature_w_per_m_k": {"100 K": 0.477, "150 K": 0.628, "200 K": 0.729, "250 K": 0.801, "300 K": 0.855, "400 K": 0.93, "500 K": 0.978, "600 K": 1.01}}, "dielectric_response": {"method": "Perturbation theory in r²SCAN+rVV10 by our DFT code, on a shifted 2×2×2 mesh, with the ions' part from the harmonic modes at Γ. One soft mode can dominate that part in a cell.", "known_error": "These weren't themselves checked against measurements. In 356 oxide cells both constants were a median 2% above those of a method in VASP, whose static constant erred by about 25% against measured oxides. That one was 1.6 to 1.8 times too high for five of nine films with much La or Zr, and only 0.4 to 0.6 of the four highest measured constants, those of Nb₂O₅, SrTa₂O₆, LaLuO₃ and a bismuth borate.", "electronic_dielectric_constant": 2.31, "static_dielectric_constant": 4.81, "mean_born_charges_e": {"O": -1.61, "P": 3.49, "Si": 3.3, "Zn": 2.09}}, "run_times": ["r²SCAN+rVV10 relaxation, perturbation theory with a field and Allen–Feldman sums in our DFT code (103 atoms): 465 s on 16 vCPUs (AMD EPYC)."]}